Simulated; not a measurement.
{"formula": "MnSe3O9", "space_group": "Cc", "property": "refractive index and optical absorption", "method": {"name": "r²SCAN+U by independent particles, moved to HSE06's gap, without excitons, local fields, phonons or spin–orbit coupling", "program": "dft", "known_error": "We have no test on magnets, and in our tests on 54 other crystals with direct gaps over 1.2 eV, it missed the refractive index measured below the gap by 3% on average."}, "notes": ["In a magnet one shift for all transitions is crude, and those within an ion's own shell, which colour many such crystals, are missing.", "The onsets share the error of HSE06's gap. In our tests on eight chalcogenides of divalent manganese, HSE06 missed the measured gap by 0.3 eV on average, and was about 1 eV too narrow in the one oxide.", "The remaining notes are on the crystal's structure and ground state.", "In our tests on oxides of divalent Mn or Ni, the gap in r²SCAN with a U was mostly too narrow, by up to 1.8 eV.", "r²SCAN+U can choose the wrong magnetic order, or give one to a crystal that really has none."], "values": {"refractive_index_at_long_wavelengths": 1.81, "electronic_permittivity": 3.28, "refractive_index_at_589_nm": 1.86, "refractive_index_at_589_nm_by_polarisation": {"at 9° from a": 1.82, "at 31° from c": 1.88, "at 16° from b": 1.88}, "birefringence_at_long_wavelengths": 0.05, "birefringence_at_589_nm": 0.06, "abbe_number": 21, "onset_of_direct_absorption_at_1_per_μm_eV": 3.33, "onset_above_band_gap_eV": 0.09, "onset_of_direct_absorption_at_10_per_μm_eV": 4.38, "direct_absorption_at_589_nm_per_μm": 0, "efficiency_of_an_ideal_solar_cell_0.5_μm_thick_by_direct_absorption_percent": 1.9}, "structure": {"cell": {"a": 13.895, "b": 7.491, "c": 9.715, "beta": 125.8}, "sites": [["Mn", "4a", 0, 0.1983, 0], ["Se", "4a", 0.1374, 0.4302, 0.8209], ["Se", "4a", 0.2675, 0.0062, 0.7844], ["Se", "4a", 0.3542, 0.3526, 0.7009], ["O", "4a", 0.0486, 0.3294, 0.8536], ["O", "4a", 0.0577, 0.4294, 0.1656], ["O", "4a", 0.1357, -0.0028, 0.1055], ["O", "4a", 0.2138, 0.3748, 0.537], ["O", "4a", 0.2773, 0.1175, 0.9327], ["O", "4a", 0.3263, 0.1913, 0.3306], ["O", "4a", 0.3645, 0.1211, 0.7422], ["O", "4a", 0.383, 0.4584, 0.8662], ["O", "4a", 0.4528, 0.3901, 0.6667]], "relaxed_in": "r²SCAN+U (U = 1.7 eV on Mn)", "starting_structure": "a calculated one from the Alexandria database"}, "ground_state": {"method": "r²SCAN+U", "program": "dft", "energy_above_hull_meV_per_atom": 116, "magnetic_order": "antiferromagnetic"}, "notes_on_the_results": {"notes": ["Every transition is moved up by 1.00 eV, which makes the least direct gap 3.24 eV, as in HSE06. That is also its band gap.", "The transition across r²SCAN+U's least direct gap is forbidden or nearly so: its Kane energy 2|p|²/m is under 0.01 eV. The first transition at that point whose mean Kane energy is 1 eV or more lies 2.54 eV higher.", "The polarisations' onsets lie close together: their spread, from where one reaches 1 per μm to where all do, is 0.08 eV.", "Up to 10 eV, the mean ε₂, smoothed by 0.1 eV, has peaks of 0.33 at 3.6 eV, 2.7 at 6.3 eV and 2.7 at 8.1 eV."]}, "run_times": {"this_property": ["HSE06 single point with band energies (52 atoms, 8 k-points, bands at 4 k-points, spin-polarised): 2.4 min on 32 vCPUs (AMD EPYC).", "r²SCAN+U single point with independent-particle optics (52 atoms, 64 k-points, 422 bands, k·p interpolation between the k-points, spin-polarised): 9.2 min on 16 vCPUs (AMD EPYC).", "r²SCAN+U single point with independent-particle optics (52 atoms, 64 k-points, 1 k-point for the optics, 96 empty bands, spin-polarised): 15 min on 16 vCPUs (AMD EPYC).", "Together these used 7.7 vCPU-hours."]}}